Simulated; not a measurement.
{"title": "HF breaking the last Si–O back bond of (*O)SiF₃, with a neighbouring group of the surface as the proton's relay, on amorphous Si₂N₂O with 1.7 NH₂, 3.4 OH and 3.4 NH per nm² (after 2 HF), at site 1", "sort": "cleavage of the last back bond", "process": "chemical etching, by neutral molecules or atoms in a vacuum, with no ions, light or solvent", "equation": "(*O)SiF₃ + HF(g) → *OH + SiF₄(g)", "notation": "A star marks an atom that is bound to the rest of the solid, a dot a dangling bond, and (g) one molecule or atom in the gas.", "surface": "amorphous Si₂N₂O with 1.7 NH₂, 3.4 OH and 3.4 NH per nm². On the reacting Si atom, F took the place of OH. The surface had already been through (*NH)₂(*O)SiF + HF(g) → (*NH)(*O)SiF₂ + *NH₂. Then came (*NH)(*O)SiF₂ + HF(g) → (*O)SiF₃···*NH₂. Each earlier step gave the lowest such product that a search found, whatever its barrier. The reacting atom also has a dative bond to *NH₂, which the step's equation leaves out. The values are those of this slab's site 1 alone, and a glass's other sites can differ widely, even with the same formula.", "molecules": ["HF, hydrogen fluoride"], "series": [{"series": "A molecule breaks one of a surface atom's bonds (the etchant: HF; the surface: amorphous Si₂N₂O with 1.7 NH₂, 3.4 OH and 3.4 NH per nm²; the site: 1; the bond: to *O (a back bond); the atom's end groups: F₃; the atom's bonds to the solid: 1; the earlier steps: 2 × HF)", "what_changes": "the proton's relay", "here": "a group of the surface"}, {"series": "A molecule breaks one of a surface atom's bonds (the etchant: HF; the proton's relay: a group of the surface; the atom's end groups: F₃; the atom's bonds to the solid: 1; the earlier steps: 2 × HF; the kind of bond: one to the solid)", "what_changes": "the surface and its site", "here": "amorphous Si₂N₂O with 1.7 NH₂, 3.4 OH and 3.4 NH per nm²; site 1; (*O)SiF₃; bond to *O (a back bond)"}, {"series": "A molecule breaks one of a surface atom's bonds (the etchant: HF; the proton's relay: a group of the surface; the surface: amorphous Si₂N₂O with 1.7 NH₂, 3.4 OH and 3.4 NH per nm²; the site: 1; the atom's end groups at first: F; the kind of bond: one to the solid; the earlier steps' gas: HF)", "what_changes": "the number of earlier steps on that atom, and where an atom has unlike bonds the one that breaks", "here": "2, (*O)SiF₃, bond to *O (a back bond)"}], "method": {"slab": "The slab was cut from a glass that learned NEP potentials quenched from the melt, and that r²SCAN+rVV10 relaxed to zero stress. Its lower part is held, and the cut bonds there are capped with H. The learned PET-MAD-S 1.6 annealed both the glass and the slab's top, and r²SCAN+rVV10 then chose among several forms. For this record DFT relaxed all but the 43 held atoms of the slab's 118 (Si₃₅N₃₈H₂₅O₁₇F₃), in a periodic cell of 10.92 by 10.79 Å at 90° (1.18 nm²) that is 25 Å high. The cell's sides and the held atoms' places were set beforehand, with our DFT code, another plane-wave PAW code.", "dft": "Plane-wave PAW DFT in VASP 6.6.1, with a cutoff of 500 eV, the Γ point alone, Gaussian smearing of 0.01 eV and a dipole correction. Each gas is one molecule in a box, at the same cutoff. The PAW datasets are VASP's F_GW_new, H_GW, N_GW_new, O_GW_new and Si, whose projectors are applied in real space on slabs. Structures were converged on r²SCAN+rVV10's own forces, to 0.03 eV/Å unless a doubt says otherwise, by our optimiser, in which a learned potential only chooses the next point. Each energy is then a single point from a fresh start, with its total moment held at a whole number. Where a closed shell on a slab had orbitals that polarise easily, or a narrow gap, a start with opposed moments was tried too, and a triplet if that won, if the gap was narrow or, in r²SCAN+rVV10, if one atom had filled and empty levels close together. A molecule with a small gap was tried at other total moments. Other methods began from r²SCAN+rVV10's moments, and on a slab kept an open shell's total. The lowest state is given, and that search can miss a lower one. The values in HSE06-D3(BJ), rev-vdW-DF2 and RPBE are such single points on r²SCAN+rVV10's structures, and not those methods' own minima or saddles. RPBE has no dispersion term, so can put a state that dispersion binds, as it does a large adsorbed molecule, far too high. Short launches in RPBE start each run, seed its spins, and print the charges of r²SCAN+rVV10's orbitals, which they then hold still. Their energies and forces, of which VASP can warn, aren't used. HSE06's exact exchange is on VASP's coarser grid (PRECFOCK = Fast), which by an estimate puts about 1% of such cases off by 0.02 to 0.05 eV, or over 10% of a small value.", "search": "Paths were searched with the potential PET-MAD (PET-MAD-S 1.6, learned from r²SCAN without spin), with D3(BJ) added. From 3 choices of reacting atoms it relaxed 230 poses with the bonds half made, tried to climb from 27 of them to saddles, and drove the bonds from 16 other starts, and found 9 paths, repeats included. 5 of the lowest paths were then tried in DFT. The record gives one that runs downhill from the gas if there is one, and otherwise the lowest, preferring those without side reactions. Each saddle has a negative curvature in DFT, and was followed down on both sides. A lower path, or another reaction altogether, may exist. Any barrier between the gas and the path's start wasn't searched for in DFT. Beside those counts, a second search from 40 new starts, with another learned potential, offered DFT two further paths. The lowest product was also sought by a second search, from new starts. Paths were only sought at the bonds that have a relay nearby, but products at any of the site's like bonds. Adsorbed forms were then sought again, by 114 relaxations on PET-MAD, this time also keeping those in which a proton passes to a base. Some began on the nearby NH₂ groups, which was only tried for hydrogen halides. DFT relaxed none of the new forms.", "zero_point_terms": "They are harmonic, from the vibrations of 16 atoms at and around the reacting bonds, with all the others held. DFT's are from central differences of 0.03 Å, which soften the turning of an X–H, so that a free H₂'s or HF's reads up to about 200i cm⁻¹. "}, "known_errors": ["Where 17 saddles from the same search were set against experiments, mostly for small molecules on silicon and metals, r²SCAN+rVV10's energy from the gas was off by 0.38 eV on average (70% of their mean size), and too low in 16. Against seven measured activation energies of eliminations from silanes, halodisilanes and germanes in the gas, r²SCAN+rVV10 with zero-point terms was off by 0.18 eV on average (8%), and missed our mark on the changes between like reactions (0.28 eV off, or about 100% of their mean size). On those molecules ωB97M-V (7%) and CCSD(T) (5%) met our marks. The highest step of one atom's removal didn't predict the measured activation energies of eight whole etches of Si and SiO₂, and missed our mark. Three of those, all by halogens or their atoms, had a stage for which no path to a stable product was found, and the other five were off by 0.8 eV on average (about 80%). These checks, and any counts of repeated searches, are from calculations in our DFT code, another code. The quickest 26 of 28 steps that were searched afresh in both codes had the same sort of outcome, though in one a search found only a part of the path. Their r²SCAN+rVV10 barriers and other energies differed by a mean 0.018 eV (under 2%), and by at most 0.05 eV but for two reaction energies (0.13 and 0.28 eV), whose searches probably found different products. The other 2 weren't compared.", "In a random 44 steps with a whole barrier, a harder search from another seed moved that by a mean 0.04 eV (3%), and lowered no highest saddle by over 0.05 eV, but in two it found only a barrier 0.3 or 0.5 eV (5 or 48%) higher. Of eight with a partial or stray path, it lowered one by 1.05 eV (75% of those barriers' mean). Of 11 with no barrier, it gave a saddle in one. ", "Energies are electronic ones, extrapolated to no smearing, with no zero-point, thermal or entropy terms and no spin–orbit coupling. They hold for this slab and coverage, and the slab's size wasn't varied for this case.", "A lower adsorbed form may still lie nearby. ", "A surface that earlier steps prepared may not be in its lowest form. "], "doubts": ["This is one patch of 1.2 nm² of one glass, whose sites differ from each other and from other patches'. Its top has tetrahedra that share an edge, which may be unusually reactive.", "Some of these results are doubtful; see the notes after them."], "reacting_bonds": {"mechanism_searched": "The reacting Si atom gains F, and the O atom from which it parts gains H. The proton goes by way of a neighbouring group of the surface, which takes it and gives up one of its own.", "site_and_mechanism": "by a relay", "bonds_to_form": ["Si82–F119", "N81–H120", "O69–H116"], "bonds_to_break": ["F119–H120", "N81–H116", "Si82–O69"], "bonds_free_to_break_or_stay": ["Si82–N85"]}, "outcome": "Two saddles were found on the path.", "values": [{"quantity": "barrier", "definition": "The energy of saddle 1 less that of the adsorbed complex. It's the path's largest rise from a minimum to a later saddle. The path itself starts 0.56 eV above the latter, and no barrier between those two was calculated.", "eV": {"r²SCAN+rVV10": 1.35, "HSE06-D3(BJ)": 1.44, "rev-vdW-DF2": 1.41, "RPBE": 1.36}, "agreement": "The slab's 3 methods with dispersion span 0.09 eV, or 7% of r²SCAN+rVV10's value.", "zero_point_term_to_add_eV": {"r²SCAN+rVV10": 0.0}}, {"quantity": "saddle's energy from the gas", "definition": "The energy of saddle 1 less that of the reactants apart. It's negative where the saddle lies below the gas's level.", "eV": {"r²SCAN+rVV10": 0.2, "HSE06-D3(BJ)": 0.41, "rev-vdW-DF2": 0.34, "RPBE": 0.82}, "agreement": "The slab's 3 methods with dispersion agree on the sign, and span 0.21 eV, or 105% of r²SCAN+rVV10's value. RPBE, without dispersion, has the same sign as r²SCAN+rVV10.", "zero_point_term_to_add_eV": {"r²SCAN+rVV10": 0.11}}, {"quantity": "reverse barrier", "definition": "The energy of saddle 1 less that of the path's end. It's the largest such rise on the way back from the path's end.", "eV": {"r²SCAN+rVV10": 1.04, "HSE06-D3(BJ)": 1.15, "rev-vdW-DF2": 1.09, "RPBE": 1.93}, "agreement": "The slab's 3 methods with dispersion span 0.11 eV, or 11% of r²SCAN+rVV10's value.", "zero_point_term_to_add_eV": {"r²SCAN+rVV10": 0.04}}, {"quantity": "adsorption energy", "definition": "The energy of the adsorbed complex less that of the reactants apart. It's negative where the gas binds, before it reacts. Only places near the reacting sites were searched.", "eV": null, "withheld_because": ["In the adsorbed state one of the surface's protons has also moved to another atom."]}, {"quantity": "reaction energy", "definition": "The energy of the products apart less that of the reactants apart. It's negative where the step releases energy. The surface after was relaxed from this path's end, and may not be in its lowest form.", "eV": {"r²SCAN+rVV10": -0.52, "HSE06-D3(BJ)": -0.46, "rev-vdW-DF2": -0.54, "RPBE": -1.45}, "agreement": "The slab's 3 methods with dispersion agree on the sign, and span 0.08 eV, or 15% of r²SCAN+rVV10's value. RPBE, without dispersion, has the same sign as r²SCAN+rVV10.", "zero_point_term_to_add_eV": {"r²SCAN+rVV10": 0.05}}, {"quantity": "reaction energy to the lowest product found", "definition": "The same equation's energy, to the lowest product of a separate search over sites and conformers, which a learned potential proposed and DFT relaxed. No path to that product was calculated. This case's series take this value. Its route or site: by a relay. In it O69 is bonded to H98 and Si64; N79 is bonded to H120, Si75 and Si62; N85 is bonded to H118, H99 and Si73; H98 is bonded to O69; H120 is bonded to N79.", "eV": {"r²SCAN+rVV10": -0.69, "HSE06-D3(BJ)": -0.62, "rev-vdW-DF2": -0.73, "RPBE": -1.64}, "agreement": "The slab's 3 methods with dispersion agree on the sign, and span 0.11 eV, or 16% of r²SCAN+rVV10's value. RPBE, without dispersion, has the same sign as r²SCAN+rVV10."}, {"quantity": "reaction energy before anything leaves", "definition": "The energy of the path's end less that of the reactants apart.", "eV": {"r²SCAN+rVV10": -0.84, "HSE06-D3(BJ)": -0.74, "rev-vdW-DF2": -0.75, "RPBE": -1.11}, "agreement": "The slab's 3 methods with dispersion agree on the sign, and span 0.10 eV, or 12% of r²SCAN+rVV10's value. RPBE, without dispersion, has the same sign as r²SCAN+rVV10.", "zero_point_term_to_add_eV": {"r²SCAN+rVV10": 0.07}}, {"quantity": "desorption energy of what leaves", "definition": "The energy of the products apart less that of the path's end. It includes the surface's relaxation afterwards, and no barrier to it was searched for. In r²SCAN+rVV10 its surface after the step lies 0.16 eV above the lowest product found, so a better way to the gas may need up to that much less.", "eV": {"r²SCAN+rVV10": 0.32, "HSE06-D3(BJ)": 0.28, "rev-vdW-DF2": 0.21, "RPBE": -0.34}, "agreement": "The slab's 3 methods with dispersion agree on the sign, and span 0.11 eV, or 34% of r²SCAN+rVV10's value. RPBE, without dispersion, has the opposite sign to r²SCAN+rVV10.", "zero_point_term_to_add_eV": {"r²SCAN+rVV10": -0.02}}], "rate_constants": {"about": "log₁₀ of rates in s⁻¹ over one saddle at one site, by harmonic transition-state theory. Each takes its method's energies, and r²SCAN+rVV10's quantum vibrations of the atoms that the zero-point terms cover, with those under 50 cm⁻¹ raised to that. The spread is that of the methods with dispersion. It isn't the whole error, since tunnelling, other paths, anharmonic motion and the other atoms' entropy are left out. None is given where a barrier is too low for the theory, or from a molecule that the method binds by under 3kT. They haven't been checked against measurements, and aren't rates of growth or etching.", "tables": [{"of": "From the gas over saddle 1. It's for a free site and an ideal gas at 1 Torr, and holds while adsorbed molecules mostly desorb again. None is given where they would mostly fill the site.", "rates": [{"celsius": 250, "log10_per_second": {"r²SCAN+rVV10": null, "HSE06-D3(BJ)": -2.4, "rev-vdW-DF2": -1.7, "RPBE": -6.3}}, {"celsius": 600, "log10_per_second": {"r²SCAN+rVV10": 0.8, "HSE06-D3(BJ)": -0.4, "rev-vdW-DF2": 0.0, "RPBE": -2.8}, "spread_in_decades": 1.2}]}, {"of": "From the adsorbed complex over saddle 1. The molecule can desorb instead, so this doesn't rank gases by how readily they react.", "rates": [{"celsius": 25, "log10_per_second": {"r²SCAN+rVV10": -10.6, "HSE06-D3(BJ)": -12.2, "rev-vdW-DF2": -11.6, "RPBE": -10.8}, "spread_in_decades": 1.6}, {"celsius": 250, "log10_per_second": {"r²SCAN+rVV10": -0.8, "HSE06-D3(BJ)": -1.7, "rev-vdW-DF2": -1.4, "RPBE": -0.9}, "spread_in_decades": 0.9}, {"celsius": 600, "log10_per_second": {"r²SCAN+rVV10": 4.4, "HSE06-D3(BJ)": 3.8, "rev-vdW-DF2": 4.0, "RPBE": 4.3}, "spread_in_decades": 0.6}]}, {"of": "Backwards from the path's end over saddle 1. The molecule can desorb instead, so this doesn't rank gases by how readily they react.", "rates": [{"celsius": 25, "log10_per_second": {"r²SCAN+rVV10": -7.5, "HSE06-D3(BJ)": -9.4, "rev-vdW-DF2": -8.4, "RPBE": null}, "spread_in_decades": 1.9}, {"celsius": 250, "log10_per_second": {"r²SCAN+rVV10": 0.0, "HSE06-D3(BJ)": -1.1, "rev-vdW-DF2": -0.5, "RPBE": null}, "spread_in_decades": 1.1}, {"celsius": 600, "log10_per_second": {"r²SCAN+rVV10": 4.0, "HSE06-D3(BJ)": 3.3, "rev-vdW-DF2": null, "RPBE": null}}]}]}, "notes": ["Where two minima follow each other on the path, the saddle between them wasn't located. They can differ in conformation or in bonding."], "states": {"about": "All of these are r²SCAN+rVV10's, unless a key names another method. An atom's number is its place in the cell, and a bonded neighbour is any atom within about 1.3 times the sum of the covalent radii, which at a saddle can be a mere contact. Energies count from the surface before the step, with any arriving gas far away. An imaginary wavenumber is from DFT's curvature along a direction that the optimiser's model gave, so its size is roughly a lower limit. Stiff vibrations are the harmonic ones above 1300 cm⁻¹, of the atoms around the reacting bonds alone. A slab's gap and edges are those of the whole thin slab at its k-points, surface states and underside included, so they aren't the material's own. Where a molecule has no bound empty level, its LUMO is a state of its box. The dipole is the whole cell's, and is positive where its positive end is on top. Bader's charges are from VASP's smooth valence density, in basins that critic2 found, and in tests lay up to 0.23 e from those of our DFT code (about 6% of Si's, and 10% of H's). ", "in_order": [{"state": "the surface before the step", "is": "a minimum", "lengths_Å": {"O69–H116": 3.52, "N81–H116": 1.01, "Si82–O69": 1.69, "Si82–N85": 1.88}, "stiff_vibrations_per_cm": [1452, 1584, 1610, 2088, 3306, 3443, 3600], "bonded_neighbours_Å": {"O69": "Si64 1.62, Si82 1.69", "N81": "H116 1.01, H101 1.03, Si63 1.74", "Si82": "F115 1.60, F114 1.65, F117 1.65, O69 1.69, N85 1.88", "N85": "H118 1.02, H99 1.11, Si73 1.77, Si82 1.88", "H116": "N81 1.01"}, "bader_charges_e": {"O69": -1.62, "N81": -1.66, "Si82": 3.27, "N85": -1.79, "H116": 0.5}, "gap_eV": {"r²SCAN+rVV10": 4.47, "HSE06-D3(BJ)": 5.29}, "band_edges_from_the_vacuum_eV": {"r²SCAN+rVV10": {"highest_filled": -5.82, "lowest_empty": -1.35}, "HSE06-D3(BJ)": {"highest_filled": -6.49, "lowest_empty": -1.2}}, "dipole_e_Å": -0.26, "angles_deg": {"Si82–O69–Si64": 126}}, {"state": "the arriving gas", "is": "a molecule of HF", "lengths_Å": {"F119–H120": 0.92}, "stiff_vibrations_per_cm": [4055], "bonded_neighbours_Å": {"F119": "H120 0.92", "H120": "F119 0.92"}, "bader_charges_e": {"F119": -0.77, "H120": 0.77}, "homo_lumo_gap_eV": {"r²SCAN+rVV10": 9.72, "HSE06-D3(BJ)": 10.73}}, {"state": "the adsorbed complex", "is": "a minimum off the path, the lowest that was found with the gas whole, which may lie at another site", "energy_eV": -1.14, "lengths_Å": {"F119–H120": 1.03, "H120–O102": 1.35, "F119–H105": 1.79}, "stiff_vibrations_per_cm": [1459, 1573, 1615, 2185, 3241, 3327, 3398, 3499], "bonded_neighbours_Å": {"O102": "H103 0.99, Si73 1.68", "H105": "O104 0.97", "F119": "H120 1.03", "H120": "F119 1.03"}, "bader_charges_e": {"O102": -1.48, "H105": 0.69, "F119": -0.81, "H120": 0.73, "sum over the atoms from the gas": -0.08}, "gap_eV": {"r²SCAN+rVV10": 4.46, "HSE06-D3(BJ)": 5.27}, "dipole_e_Å": -0.55, "other_bonds_since_the_reactants": "N81–H99 formed, and N85–H99 parted"}, {"state": "the path's start", "is": "a minimum", "energy_eV": -0.58, "lengths_Å": {"Si82–F119": 4.11, "N81–H120": 2.95, "O69–H116": 3.65, "F119–H120": 0.94, "N81–H116": 1.01, "Si82–O69": 1.68, "Si82–N85": 1.87}}, {"state": "saddle 1", "is": "a saddle", "energy_eV": 0.2, "lengths_Å": {"Si82–F119": 2.64, "N81–H120": 1.44, "O69–H116": 4.49, "F119–H120": 1.02, "N81–H116": 1.02, "Si82–O69": 1.68, "Si82–N85": 2.01}, "angles_deg": {"H120–F119–Si82": 97, "O69–Si82–F119": 78, "N85–Si82–F119": 88, "F119–H120–N81": 173, "H116–N81–H120": 91, "N81–H116–O69": 41, "Si82–O69–H116": 85}, "stiff_vibrations_per_cm": [1345, 1548, 1566, 2190, 3365, 3377, 3431, 3469], "bonded_neighbours_Å": {"O69": "Si64 1.63, Si82 1.68", "N81": "H116 1.02, H101 1.03, Si63 1.77", "Si82": "F117 1.61, F115 1.62, F114 1.63, O69 1.68, N85 2.01", "N85": "H118 1.02, H99 1.03, Si73 1.80, Si82 2.01", "H116": "N81 1.02", "F119": "H120 1.02", "H120": "F119 1.02"}, "bader_charges_e": {"O69": -1.62, "N81": -1.63, "Si82": 3.27, "N85": -1.68, "H116": 0.48, "F119": -0.8, "H120": 0.69}, "gap_eV": {"r²SCAN+rVV10": 4.44, "HSE06-D3(BJ)": 5.25}, "dipole_e_Å": -0.28}, {"state": "intermediate 1", "is": "a minimum", "energy_eV": -0.58, "lengths_Å": {"Si82–F119": 1.71, "N81–H120": 1.05, "O69–H116": 4.43, "F119–H120": 1.54, "N81–H116": 1.02, "Si82–O69": 1.78, "Si82–N85": 2.09}}, {"state": "intermediate 2", "is": "a minimum", "energy_eV": -0.58, "lengths_Å": {"Si82–F119": 1.71, "N81–H120": 1.04, "O69–H116": 3.07, "F119–H120": 3.16, "N81–H116": 1.05, "Si82–O69": 1.78, "Si82–N85": 2.09}}, {"state": "saddle 2", "is": "a saddle", "energy_eV": 0.14, "lengths_Å": {"Si82–F119": 1.64, "N81–H120": 1.02, "O69–H116": 1.6, "F119–H120": 2.05, "N81–H116": 1.09, "Si82–O69": 2.64, "Si82–N85": 2.01}, "angles_deg": {"H120–F119–Si82": 126, "O69–Si82–F119": 87, "N85–Si82–F119": 85, "F119–H120–N81": 103, "H116–N81–H120": 109, "N81–H116–O69": 168, "Si82–O69–H116": 79}, "bonded_neighbours_Å": {"O69": "Si64 1.59", "N81": "H120 1.02, H101 1.02, H116 1.09, Si63 1.78", "Si82": "F115 1.61, F114 1.62, F117 1.63, F119 1.64, N85 2.01", "N85": "H99 1.02, H118 1.03, Si73 1.82, Si82 2.01", "H116": "N81 1.09", "F119": "Si82 1.64", "H120": "N81 1.02"}, "bader_charges_e": {"O69": -1.54, "N81": -1.62, "Si82": 3.27, "N85": -1.68, "H116": 0.57, "F119": -0.86, "H120": 0.52}, "gap_eV": {"r²SCAN+rVV10": 4.45, "HSE06-D3(BJ)": 5.26}, "dipole_e_Å": -0.42}, {"state": "the path's end", "is": "a minimum", "energy_eV": -0.84, "lengths_Å": {"Si82–F119": 1.56, "N81–H120": 1.02, "O69–H116": 0.99, "F119–H120": 3.55, "N81–H116": 3.19, "Si82–O69": 4.19, "Si82–N85": 3.31}, "stiff_vibrations_per_cm": [1557, 1566, 3116, 3184, 3415, 3515, 3599], "bonded_neighbours_Å": {"O69": "H116 0.99, Si64 1.59", "N81": "H101 1.01, H120 1.02, Si63 1.73", "Si82": "F119 1.56, F117 1.56, F115 1.57, F114 1.57", "N85": "H118 1.02, H99 1.04, Si73 1.74", "H116": "O69 0.99", "F119": "Si82 1.56", "H120": "N81 1.02"}, "bader_charges_e": {"O69": -1.52, "N81": -1.68, "Si82": 3.29, "N85": -1.68, "H116": 0.68, "F119": -0.83, "H120": 0.45}, "gap_eV": {"r²SCAN+rVV10": 4.11, "HSE06-D3(BJ)": 4.72}, "dipole_e_Å": 0.25}, {"state": "the surface after the step", "is": "a minimum", "lengths_Å": {"N81–H120": 1.02, "O69–H116": 1.0, "N81–H116": 3.19}, "stiff_vibrations_per_cm": [1550, 1559, 3059, 3266, 3427, 3532, 3595], "bonded_neighbours_Å": {"O69": "H116 1.00, Si64 1.59", "N81": "H101 1.01, H120 1.02, Si63 1.73", "N85": "H118 1.01, H99 1.03, Si73 1.74", "H116": "O69 1.00", "H120": "N81 1.02"}, "bader_charges_e": {"O69": -1.54, "N81": -1.67, "N85": -1.67, "H116": 0.69, "H120": 0.44}, "gap_eV": {"r²SCAN+rVV10": 4.27, "HSE06-D3(BJ)": 4.84}, "band_edges_from_the_vacuum_eV": {"r²SCAN+rVV10": {"highest_filled": -4.98, "lowest_empty": -0.71}, "HSE06-D3(BJ)": {"highest_filled": -5.65, "lowest_empty": -0.81}}, "dipole_e_Å": 0.3}, {"state": "the leaving gas", "is": "a molecule of SiF₄", "lengths_Å": {"Si82–F119": 1.56}, "bonded_neighbours_Å": {"Si82": "F117 1.56, F115 1.56, F114 1.56, F119 1.56", "F119": "Si82 1.56"}, "bader_charges_e": {"Si82": 3.3, "F119": -0.82}, "homo_lumo_gap_eV": {"r²SCAN+rVV10": 10.5, "HSE06-D3(BJ)": 11.51}}]}, "structures": {"about": "Positions in Å of the reacting groups and the atoms that hold them, with the vacuum along +z. The minima and saddles are r²SCAN+rVV10's. The slab is periodic in its plane, so two bonded atoms may be printed a cell apart.", "the path's start": "Si63 -0.30 5.04 13.66; Si64 3.79 3.43 13.70; O69 3.55 4.91 14.34; Si73 1.38 7.55 14.72; N81 0.16 4.56 15.27; Si82 3.67 5.34 15.97; N85 2.09 6.33 15.79; H99 1.33 5.53 15.66; H101 -0.61 4.81 15.90; F114 5.16 4.69 16.17; F115 2.92 4.23 16.91; H116 0.32 3.57 15.41; F117 4.15 6.54 16.99; H118 1.91 6.71 16.73; F119 0.89 3.00 17.90; H120 1.66 3.41 17.53", "saddle 1": "Si63 -0.35 5.00 13.66; Si64 3.84 3.38 13.79; O69 3.63 4.79 14.59; Si73 1.41 7.53 14.72; N81 -0.06 4.44 15.32; Si82 3.72 5.15 16.23; N85 2.22 6.46 15.91; H99 1.45 5.82 16.15; H101 -0.53 5.13 15.92; F114 4.83 4.05 16.66; F115 2.92 4.97 17.63; H116 -0.61 3.60 15.47; F117 4.71 6.38 16.57; H118 2.28 7.04 16.75; F119 1.91 3.24 16.18; H120 1.13 3.80 15.81", "saddle 2": "Si63 -0.25 5.06 13.57; Si64 3.65 3.45 13.71; O69 3.02 4.77 14.34; Si73 1.43 7.60 14.76; N81 0.47 4.49 15.10; Si82 3.38 5.34 16.90; N85 2.50 6.95 16.08; H99 1.96 7.23 16.91; H101 0.22 3.54 15.35; F114 3.96 3.87 17.28; F115 3.59 6.17 18.26; H116 1.54 4.53 14.91; F117 4.76 5.73 16.12; H118 3.29 7.61 16.07; F119 1.85 4.82 17.14; H120 0.25 5.10 15.89", "the path's end": "Si63 -0.29 5.05 13.71; Si64 3.73 3.46 13.62; O69 3.49 5.02 13.83; Si73 1.39 7.58 14.76; N81 0.20 4.56 15.30; Si82 3.67 4.47 17.98; N85 2.33 6.47 15.71; H99 1.71 5.66 15.87; H101 0.10 3.58 15.51; F114 4.37 3.64 19.11; F115 3.05 5.75 18.62; H116 3.19 5.48 14.65; F117 4.75 4.89 16.94; H118 2.56 6.89 16.61; F119 2.52 3.62 17.34; H120 -0.39 5.08 15.95"}, "notes_on_the_results": {"doubts": ["The path's start lies 0.56 eV above the adsorbed complex. No path up to it was converged, so a higher saddle may lie there.", "By the adsorbed complex, N85–H99 parted too. The equation doesn't show that, and the energies include it.", "The search also met a form of this surface that is 0.3 eV lower in r²SCAN+rVV10, in which the dative NH₂ has passed a proton to a neighbouring NH₂. So the site as described, from which the energies count, is only metastable."]}, "run_times": ["r²SCAN+rVV10 relaxation in VASP, with the learned potential PET-MAD choosing the steps (114 atoms): 455 s on 16 vCPUs (AMD EPYC).", "r²SCAN+rVV10 single point in VASP, after a rough start in RPBE, 29 runs (114 to 120 atoms): 161 to 315 s each on 32 vCPUs (AMD EPYC, Intel Xeon).", "search for the lowest product with the learned potential PET-MAD and D3(BJ), 5 runs (116 to 120 atoms): 310 to 648 s each on 16 vCPUs (AMD EPYC, Intel Xeon).", "r²SCAN+rVV10 relaxation in VASP, with the learned potential PET-MAD choosing the steps, 22 runs (114 to 120 atoms): 181 to 655 s each on 32 vCPUs (AMD EPYC, Intel Xeon).", "r²SCAN+rVV10 relaxation of a molecule in VASP, with the learned potential PET-MAD choosing the steps, 3 runs (2 to 5 atoms): 84 to 136 s each on 8 vCPUs (AMD EPYC).", "r²SCAN+rVV10 single point of a molecule in VASP, after a rough start in RPBE, 3 runs (2 to 5 atoms): 82 to 97 s each on 8 vCPUs (AMD EPYC).", "relaxations with the learned potential PET-MAD and D3(BJ) (118 atoms): 1,255 s on 8 vCPUs (AMD EPYC).", "search for the step's paths with the learned potential PET-MAD and D3(BJ) (120 atoms): 5,835 s on 16 vCPUs (AMD EPYC).", "starts for a second search with the learned potential PET-MAD and D3(BJ) (120 atoms): 758 s on 8 vCPUs (AMD EPYC).", "searches for saddles and their ends with a learned potential, and not DFT (120 atoms): 135 s on one shared H100.", "single points on a second search's paths with the learned potential PET-MAD and D3(BJ) (120 atoms): 204 s on 4 vCPUs (Intel Xeon).", "r²SCAN+rVV10 search for saddles and their ends in VASP, with the learned potential PET-MAD choosing the steps (120 atoms): 8,728 s on 32 vCPUs (AMD EPYC).", "first guesses at the step's saddles with the learned potential PET-MAD and D3(BJ) (120 atoms): 329 s on 16 vCPUs (AMD EPYC).", "relaxations with a learned potential, and not DFT (115 atoms): 32 s on one shared H100.", "checks of the proposed structures with the learned potential PET-MAD and D3(BJ) (120 atoms): 82 s on 8 vCPUs (Intel Xeon).", "rev-vdW-DF2 single point in VASP, after a rough start in RPBE, 7 runs (115 to 120 atoms): 138 to 242 s each on 16 vCPUs (AMD EPYC, Intel Xeon).", "RPBE single point in VASP, after a rough start in RPBE, 7 runs (115 to 120 atoms): 116 to 189 s each on 16 vCPUs (AMD EPYC, Intel Xeon).", "HSE06-D3(BJ) single point in VASP, after a rough start in RPBE, 7 runs (115 to 120 atoms): 247 to 381 s each on 32 vCPUs (AMD EPYC, Intel Xeon).", "rev-vdW-DF2 single point of a molecule in VASP, after a rough start in RPBE, 2 runs (2 to 5 atoms): 32 to 34 s each on 8 vCPUs (AMD EPYC).", "RPBE single point of a molecule in VASP, after a rough start in RPBE, 2 runs (2 to 5 atoms): 15 to 20 s each on 8 vCPUs (AMD EPYC).", "HSE06-D3(BJ) single point of a molecule in VASP, after a rough start in RPBE, 2 runs (2 to 5 atoms): 27 to 30 s each on 8 vCPUs (AMD EPYC).", "r²SCAN+rVV10 force constants by finite differences in VASP, 6 runs (115 to 120 atoms): 4,465 to 8,201 s each on 32 vCPUs (AMD EPYC, Intel Xeon).", "r²SCAN+rVV10 force constants by finite differences in VASP, 2 runs (2 to 5 atoms): 263 to 644 s each on 8 vCPUs (AMD EPYC).", "search for adsorbed complexes with the learned potential PET-MAD and D3(BJ) (120 atoms): 639 s on 16 vCPUs (Intel Xeon)."]}